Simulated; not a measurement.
{"formula": "La5Ni2As", "space_group": "I4/mcm", "property": "relaxed structure and formation energy", "method": {"name": "r²SCAN", "program": "dft", "known_error": "On alloys and other crystals with few anions or none in our tests, it missed measured formation enthalpies by 0.05 eV per atom and volumes by 1.5% on average. Its competing phases and elements may have used any of our builds. Put on one zero, their energies agreed within 0.13 meV per atom in nine of ten, but about one magnetic run in fifty ended in another state."}, "notes": ["A learned potential took the relaxation's first steps, and DFT finished it. No distortion of lower symmetry was looked for, except any that an order of spins or orbitals brings, so the crystal may be unstable against one.", "The hull is built from a list of measured and predicted phases of these elements, in the same method. Most of those were relaxed by a learned potential and then loosely by DFT, which in a few left the potential's cell as it was.", "In our tests the cohesive energies of 22 transition metals missed by 0.4 eV per atom on average, and a compound carries its elements' errors in proportion.", "The states at the Fermi level are averaged over about 0.1 eV.", "A label such as La1 counts that element's sites, in the structure's order.", "The formation energy is relative to double hcp La, ferromagnetic fcc Ni and black As (not its usual form).", "Our list of phases has no other structure of this formula, so none was compared."], "structure": {"cell": {"a": 8.076, "c": 13.015}, "sites": [["La", "4c", 0, 0, 0], ["La", "16l", 0.1597, 0.6597, 0.1406], ["Ni", "8h", 0.3757, 0.8757, 0], ["As", "4a", 0, 0, 0.25]], "relaxed_in": "r²SCAN", "before_relaxation": {"source": "a guess, made by putting other elements into a structure that a learned potential had relaxed, and scaling its cell", "space_group": "I4/mcm", "cell": {"a": 7.94, "c": 13.458}, "sites": [["La", "4c", 0, 0, 0], ["La", "16l", 0.1561, 0.6561, 0.1334], ["Ni", "8h", 0.3682, 0.8682, 0], ["As", "4a", 0, 0, 0.25]]}}, "values": {"formation_energy_eV_per_atom": -0.542, "energy_above_hull_meV_per_atom": 75, "cohesive_energy_eV_per_atom": 4.52, "band_gap_eV": 0.0, "states_at_fermi_level_per_eV_per_atom": 0.99, "unenhanced_sommerfeld_coefficient_mJ_per_K2_per_mol_of_atoms": 2.34, "density_g_per_cm3": 6.94, "volume_Å3_per_atom": 26.52, "magnetic_order": "none", "dimensions_of_bonding": 3, "is_polar": false, "nearest_neighbours_Å": {"Ni–Ni": 2.84, "La–Ni": 2.95, "La–As": 3.25}, "neighbours": {"La1": "4 Ni at 3.20 Å, 2 As at 3.25 Å and 8 La at 3.54 Å", "La2": "3 Ni (2 at 2.95 and 1 at 3.07 Å), 2 As at 3.35 Å and 7 La at 3.52 to 3.84 Å", "Ni": "1 Ni at 2.84 Å and 8 La (4 at 2.95, 2 at 3.07 and 2 at 3.20 Å)", "As": "10 La (2 at 3.25 and 8 at 3.35 Å)"}, "lowest_mixture_of_other_formulas": [{"formula": "La7Ni3", "space_group": "P6_3mc", "share_of_atoms": 0.625, "formation_energy_eV_per_atom": -0.2, "structure_is_from": "the Materials Project"}, {"formula": "LaAs", "space_group": "Fm-3m", "share_of_atoms": 0.25, "formation_energy_eV_per_atom": -1.838, "structure_is_from": "the Materials Project"}, {"formula": "LaNi", "space_group": "Cmcm", "share_of_atoms": 0.125, "formation_energy_eV_per_atom": -0.264, "structure_is_from": "the Materials Project"}], "energy_above_that_mixture_meV_per_atom": 75}, "notes_on_the_results": {"notes": ["No lower state came from starting with parallel or opposed spins. The relaxation ended with a net 0.20 μB in its cell of 16 atoms, which counts as only a trace, so the final run had no spin."]}, "run_times": {"relaxation_and_ground_state": ["The learned potential PET-OMat, first guess at the structure, which DFT may not use (16 atoms): 9 s on 4 vCPUs (AMD EPYC).", "r²SCAN single point, 11 runs (16 atoms): from 14 s (75 k-points, light settings) to 69 s (75 k-points, spin-polarised, light settings) on 4 vCPUs (Intel Xeon), summing to 7.2 min.", "r²SCAN single point, 8 runs (spin-polarised, light settings): from 10 s (32 atoms, 36 k-points) to 63 s (32 atoms, 54 k-points) on 16 vCPUs, summing to 4.0 min.", "r²SCAN relaxation (16 atoms, 5×5×5 k-mesh, spin-polarised, 6 steps): 90 s on 16 vCPUs (Intel Xeon).", "r²SCAN single point with band energies (16 atoms, 5×5×5 k-mesh, bands at 59 k-points): 14 s on 16 vCPUs (AMD EPYC).", "Together these used 2.0 vCPU-hours."]}}